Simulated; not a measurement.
{"formula": "Ta2Si", "space_group": "I4/mcm", "property": "dilute substitutional solute", "of": {"solute": "Sb"}, "method": {"name": "r²SCAN supercell, relaxed in a fixed cell and corrected for its strain", "program": "dft", "known_error": "In pure non-magnetic metals, plain r²SCAN missed 22 measured heats of solution by 0.13 eV on average and up to 0.5, 32 changes of volume by 0.6 Å³ and up to 3.8, with transition metals' the worst, and 18 bindings with a vacancy by 0.07 eV and up to 0.2, and all three heats at saturation were 0.3 to 0.7 eV too high; no compound was checked."}, "notes": ["One atom of Sb took the place of one of Si or Ta in a supercell of 48 atoms that repeats every 10.1 Å, and the atoms were relaxed in the fixed cell. Each of two unlike sites was calculated.", "The values leave out spin–orbit coupling."], "caution": "Some of these results are doubtful; see the notes after them.", "structure": {"cell": {"a": 6.169, "c": 5.048}, "sites": [["Ta", "8h", 0.1636, 0.6636, 0], ["Si", "4a", 0, 0, 0.25]], "relaxed_in": "r²SCAN", "starting_structure": "a calculated one from the Materials Project"}, "values": {"replaces": "Si", "heat_of_solution_from_its_element_eV": 1.54, "chemical_potential_of_the_replaced_atom_for_that_heat_from_its_element_eV": -1.64, "heat_of_solution_at_saturation_eV": 1.89, "change_of_volume_Å3_per_solute_atom": 9.8}, "ground_state": {"method": "r²SCAN", "program": "dft", "energy_above_hull_meV_per_atom": 0, "magnetic_order": "none"}, "notes_on_the_results": {"notes": ["Its heat of solution on Si is 1.54 eV, counted from rhombohedral Sb (space group R-3m). That is for the growth of the host that favours the solute most, with a chemical potential, counted from the element at 0 K, of −1.64 eV for Si, in equilibrium with solid Ta₃Si from the Materials Project. The heat would be 3.25 eV on Ta, in the growth that favours each. So those differences needn't be site preferences. The Sb prefers the site of Si to that of Ta by 1.76 eV where the host is grown poorest in Si, and the site of Si to that of Ta by 1.61 eV where it is poorest in Ta. At saturation the heat on Si is 1.89 eV, with chemical potentials, counted from the elements at 0 K, of −0.35 eV for Sb and −1.64 eV for Si, in equilibrium with solid Ta₃Si from the Materials Project and solid Ta₅Sb₄ from the Materials Project. The higher the heat at saturation, the less dissolves.", "With the Sb on Si, relaxing moves the nearest atoms: 2 Si by 0.09 Å outwards; 8 Ta by 0.10 Å outwards. The Sb stays on the site, and as nearest neighbours has 2 Si at 2.61 Å and 8 Ta at 2.73 Å. By the cell's stress and the host's bulk modulus, each atom of Sb would swell the crystal by 9.8 Å³, or 61% of a mean atom's volume. For the fixed cell's strain, 0.06 eV has been taken off its energy there. For a large misfit, larger cells changed the heats by up to 0.2 eV in our three tests, and may change them by more. This state has no moments, and no run started with one on the solute.", "On Ta the Sb would change the volume by +3.5 Å³, and has 9 Ta at 2.70 to 3.22 Å and 4 Si at 2.78 Å.", "No site between the atoms was calculated. Each cell was relaxed again after the Sb had been pushed 0.3 Å off its place, so that no symmetry could hold it. That gained no more than 0.02 eV. A lower form may still have been missed. Zero-point motion and the entropy of vibrations are left out.", "The remaining notes are on the crystal's structure and ground state.", "Spin–orbit coupling takes the ground state's density of states at the Fermi level from 0.47 to 0.37 per eV per atom."]}, "run_times": {"this_property": ["Choice of a supercell: 4 s on 16 vCPUs (AMD EPYC).", "r²SCAN single point, 3 runs (6 atoms, 1,536 k-points): 10 to 14 s each on 4 vCPUs (AMD EPYC), summing to 37 s.", "r²SCAN single point, 4 runs (48 atoms): from 30 s (3×3×3 k-mesh, spin-polarised) to 78 s (192 k-points) on 16 vCPUs (AMD EPYC), summing to 3.2 min.", "r²SCAN relaxation in a fixed cell, 6 runs (48 atoms, 3×3×3 k-mesh): from 21 s (5 steps) to 48 s (6 steps) on 16 vCPUs (AMD EPYC), summing to 3.2 min.", "Together these used 1.8 vCPU-hours.", "Its runs, timed or not, include those on the perfect crystal, but not any shared ones behind its elements' energies and its competing phases."]}}